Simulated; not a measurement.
{"material": "amorphous SiO₂/largely crystalline HfO₂ with an oxide layer of 50% Be and 50% La, at 3.6×10¹⁴ cations/cm²", "family": "thinner and thicker dipole layers between amorphous silica and largely crystalline hafnia", "design": {"dopant": "La", "codopant": "Be", "share": 50, "cations": 4}, "added_cations_1e14_per_cm2": {"Be": 1.81, "La": 1.81}, "method": "Learned potentials made this structure. NEP89 quenched the two films, and PET-MAD relaxed them, and then, with every mass set to 25 u, melted the middle of the stack at 5000 K, held it at 3200 K for 4.5 ps, cooled it to 1400 K in 9 ps and then to 100 K, and relaxed it. r²SCAN at 500 eV (PAW, Γ point, dipole correction) then relaxed it for up to 12 steps, towards 0.12 eV/Å. Atoms tagged 0 stayed where the potentials put them, and those tagged 2 moved as one body. The undoped stacks' and crystalline oxides' values were calculated beforehand in the DFT code, with the same PAW files. A threshold shift is the vacuum step of a blank, which is the same stack with a layer of HfO₂, less this stack's. The blank's layer has as many cations as this one. What HSE06 adds to the blank is taken from a blank with eight. No cell was tested for whether bonds still join the silica to the hafnia.", "check_against_measurements": "At this dose the method failed its check. With La, Al and Y, mean shifts from the blank were 0.165 V off, where predicting no shift gives 0.166, though the three came out in the measured order. From the stack with no layer, which wasn't the check's zero, they were 0.05 V off. The measured values were interpolated or scaled from other doses, and the other elements and quantities are unchecked at this one. No measured shift was compared for Be. Measured with La alone, in other stacks: −55 mV for each 10¹⁴/cm² (Suarez-Segovia et al., IEEE Electron Device Letters), and −0.35 V from a cap of unknown dose (Sato et al., VLSI Symposium 2008).", "limits": "There is no silicon channel, gate metal or fixed charge, and the layer was put at the interface by hand. The potentials have no explicit long-range electrostatics. PET-MAD's energies favour large dipoles more than r²SCAN's do, so it probably exaggerates differences between layers. The slab's free faces can set its gap. The melt's height is fixed by an assumed volume for each oxide, which the added thickness mostly repeats.", "note": "This is one small glass. Its step scatters from glass to glass by 0.6 to 1.2 V, depending on the layer, so only the mean of many is a prediction. A state's shares are as the DFT code divides it among the atoms, and another division would give other shares.", "zero_of_the_shifts": "The blank only adds HfO₂ to HfO₂, which should shift nothing, yet its vacuum step lies 0.21 ± 0.05 V from that of the stack with no layer, for an unknown cause. So the zero of these shifts is unsure by about that much, and those from the blank were mostly more negative than the measured ones.", "threshold_shift_of_all_cells_V": {"mean": -0.301, "standard_error": 0.077, "cells": 127, "mean_from_the_stack_with_no_layer": -0.089}, "r2SCAN": {"vacuum_step_hafnia_less_silica_eV": -1.131, "slab_gap_eV": 4.202, "highest_filled_state_shares": {"O": 0.95, "Si": 0.0, "Hf": 0.04, "Be": 0.0, "La": 0.01}, "lowest_empty_state_shares": {"O": 0.38, "Si": 0.0, "Hf": 0.61, "Be": 0.0, "La": 0.0}, "threshold_shift_V": -1.185, "largest_force_left_eV_per_angstrom": 0.095, "dopants": {"Be": {"effective_coordination_number": 2.94, "oxygen_bond_angstrom": 1.531, "share_of_its_oxygens_on_Si": 1.0, "share_of_its_oxygens_on_Hf": 0.33}, "La": {"effective_coordination_number": 4.56, "oxygen_bond_angstrom": 2.391, "share_of_its_oxygens_on_Si": 0.56, "share_of_its_oxygens_on_Hf": 0.56}}, "Si_O_Si_bridges": 41, "oxygens_on_one_Si": 14, "O_O_bonds": 0}, "structure_from_the_learned_potentials": {"cell_angstrom": [10.5, 10.5, 28.0], "elements": "O O Si O Si O O O O O Si Si O O O O O O O Si O O Si O O O O O Si O O O O Si O Si O Si O O Si O O O Si O O O Si O Si Si Si Si Si O O O O O O O O O Si Si Si Si O Si O Si Hf O O O Hf Hf O O O O O O Hf Hf O O O O O O O O O O O O O O O Hf Hf O O Hf Hf O O Hf Hf O O O Hf O O Hf Hf Hf O Hf O O O O O Hf O O Hf Hf O Hf O O O O Hf Hf O O Hf Hf Be La O La O O O O Be", "tags": "000100110111100000111011001101010000010101100100101111111100111110000000112212212121222121111221222222112111122221221122112121122211211112121112111111111", "positions_angstrom": [[3.497, 2.172, 6.448], [4.709, 10.22, 8.775], [0.591, 2.062, 8.81], [7.42, 2.569, 9.336], [2.102, 1.363, 6.458], [1.678, 7.81, 5.35], [0.852, 2.069, 10.41], [2.94, 3.38, 11.556], [9.574, 1.588, 8.466], [8.402, 0.645, 10.8], [6.834, 3.945, 9.895], [8.514, 5.756, 11.75], [5.472, 3.792, 10.751], [1.025, 2.388, 5.793], [9.637, 4.157, 6.541], [4.038, 8.484, 6.002], [7.383, 0.137, 8.417], [5.687, 0.768, 6.608], [6.251, 7.502, 16.845], [4.158, 4.486, 11.399], [9.568, 6.54, 10.748], [10.448, 8.305, 9.083], [4.627, 1.007, 9.78], [7.984, 4.462, 10.924], [1.365, 6.654, 7.731], [8.922, 6.267, 8.162], [7.743, 8.065, 9.752], [2.392, 7.878, 10.008], [2.509, 8.99, 6.108], [6.924, 9.298, 11.994], [2.26, 10.498, 5.583], [3.226, 1.006, 10.6], [4.19, 7.248, 8.379], [8.236, 1.189, 9.285], [9.948, 6.637, 5.815], [6.011, 10.142, 7.749], [7.526, 5.428, 6.121], [3.878, 7.18, 9.94], [5.747, 3.474, 6.523], [5.112, 4.844, 15.413], [4.978, 2.168, 7.063], [5.14, 7.876, 10.703], [9.288, 5.616, 13.125], [4.911, 2.234, 8.706], [9.001, 5.64, 6.67], [4.526, 5.093, 12.81], [5.216, 6.1, 6.483], [1.629, 1.094, 8.007], [1.795, 4.484, 15.539], [0.963, 3.523, 8.17], [6.472, 3.926, 15.664], [9.168, 7.316, 9.379], [0.272, 0.759, 13.771], [2.167, 1.982, 11.352], [6.727, 7.98, 11.052], [3.664, 5.656, 10.402], [4.562, 1.197, 15.064], [2.882, 3.883, 14.449], [6.573, 4.87, 8.576], [2.074, 9.091, 7.661], [9.56, 1.793, 13.948], [5.777, 0.913, 10.916], [0.894, 3.202, 15.839], [1.629, 1.415, 12.848], [7.077, 0.399, 11.738], [6.244, 4.941, 6.969], [4.938, 7.596, 7.011], [1.471, 7.997, 8.656], [6.199, 8.6, 7.283], [1.042, 6.544, 6.132], [1.518, 5.007, 5.848], [0.704, 3.779, 6.568], [9.84, 9.206, 18.414], [2.999, 2.271, 16.899], [6.384, 6.513, 20.834], [9.884, 3.99, 20.645], [6.332, 3.842, 18.534], [8.134, 5.398, 21.127], [8.129, 9.277, 22.58], [6.346, 10.263, 16.9], [6.384, 3.988, 20.643], [9.838, 5.42, 17.132], [2.883, 6.512, 20.836], [8.209, 7.811, 18.433], [4.633, 5.398, 21.126], [1.132, 0.15, 21.112], [8.136, 6.838, 22.647], [8.075, 4.78, 19.097], [9.882, 1.269, 20.826], [2.679, 4.93, 16.91], [8.102, 10.248, 19.061], [6.16, 2.723, 16.769], [4.765, 5.136, 18.717], [4.631, 9.278, 22.584], [4.633, 6.837, 22.65], [1.211, 5.23, 18.991], [6.38, 9.241, 20.631], [4.631, 4.024, 22.596], [9.883, 6.515, 20.825], [4.631, 1.582, 22.641], [9.884, 9.244, 20.629], [6.384, 7.987, 22.217], [4.591, 6.516, 17.19], [4.724, 10.373, 18.994], [2.883, 9.238, 20.63], [8.256, 6.756, 16.75], [9.92, 4.015, 18.555], [0.959, 0.062, 18.738], [3.209, 10.248, 16.947], [1.132, 5.398, 21.125], [9.884, 7.986, 22.212], [1.134, 4.024, 22.597], [1.132, 1.581, 22.643], [2.905, 7.525, 16.9], [2.883, 7.987, 22.218], [2.882, 1.265, 20.825], [7.194, 6.717, 11.925], [2.805, 1.861, 14.951], [9.883, 2.731, 22.225], [6.383, 2.73, 22.223], [1.199, 5.931, 15.178], [0.431, 1.427, 17.152], [8.132, 4.024, 22.599], [8.233, 7.822, 15.025], [2.881, 3.988, 20.642], [10.175, 7.844, 16.666], [10.242, 9.778, 13.467], [4.631, 0.149, 21.111], [1.128, 6.837, 22.647], [6.382, 1.265, 20.829], [4.741, 1.052, 17.218], [2.874, 3.592, 18.532], [8.132, 1.582, 22.645], [2.941, 9.065, 18.45], [1.13, 8.022, 18.758], [4.669, 2.571, 18.79], [9.589, 10.421, 16.775], [1.132, 9.276, 22.583], [1.1, 6.579, 17.375], [8.133, 0.152, 21.112], [7.126, 4.95, 16.786], [4.623, 7.847, 18.723], [6.442, 9.027, 18.507], [2.883, 2.731, 22.221], [4.235, 4.656, 14.167], [7.871, 10.135, 15.172], [1.153, 0.688, 15.182], [10.264, 7.449, 14.017], [7.261, 1.086, 13.175], [1.114, 2.712, 18.671], [7.328, 3.417, 14.446], [9.292, 2.444, 17.602], [8.115, 2.321, 13.73]]}, "structure_after_r2SCAN": {"cell_angstrom": [10.5, 10.5, 28.0], "elements": "O O Si O Si O O O O O Si Si O O O O O O O Si O O Si O O O O O Si O O O O Si O Si O Si O O Si O O O Si O O O Si O Si Si Si Si Si O O O O O O O O O Si Si Si Si O Si O Si Hf O O O Hf Hf O O O O O O Hf Hf O O O O O O O O O O O O O O O Hf Hf O O Hf Hf O O Hf Hf O O O Hf O O Hf Hf Hf O Hf O O O O O Hf O O Hf Hf O Hf O O O O Hf Hf O O Hf Hf Be La O La O O O O Be", "tags": "000100110111100000111011001101010000010101100100101111111100111110000000112212212121222121111221222222112111122221221122112121122211211112121112111111111", "positions_angstrom": [[3.497, 2.172, 6.448], [4.709, 10.22, 8.775], [0.591, 2.062, 8.81], [7.413, 2.56, 9.347], [2.102, 1.363, 6.458], [1.678, 7.81, 5.35], [0.876, 2.081, 10.403], [2.967, 3.39, 11.52], [9.574, 1.588, 8.466], [8.428, 0.6, 10.772], [6.851, 3.948, 9.894], [8.566, 5.726, 11.743], [5.49, 3.803, 10.751], [1.025, 2.388, 5.793], [9.637, 4.157, 6.541], [4.038, 8.484, 6.002], [7.383, 0.137, 8.417], [5.687, 0.768, 6.608], [6.602, 7.322, 16.709], [4.166, 4.51, 11.364], [9.597, 6.534, 10.737], [10.448, 8.305, 9.083], [4.661, 1.005, 9.779], [8.025, 4.455, 10.891], [1.365, 6.654, 7.731], [8.922, 6.267, 8.162], [7.742, 8.035, 9.752], [2.401, 7.882, 10.005], [2.509, 8.99, 6.108], [6.936, 9.258, 11.984], [2.26, 10.498, 5.583], [3.258, 1.007, 10.574], [4.19, 7.248, 8.379], [8.236, 1.189, 9.285], [9.948, 6.637, 5.815], [6.011, 10.142, 7.749], [7.526, 5.428, 6.121], [3.88, 7.171, 9.934], [5.747, 3.474, 6.523], [5.425, 4.774, 15.26], [4.978, 2.168, 7.063], [5.153, 7.818, 10.717], [9.398, 5.541, 13.071], [4.911, 2.234, 8.706], [9.001, 5.64, 6.67], [4.525, 5.195, 12.742], [5.216, 6.1, 6.483], [1.629, 1.094, 8.007], [2.121, 4.25, 15.402], [0.963, 3.523, 8.17], [6.745, 3.808, 15.526], [9.175, 7.311, 9.379], [0.487, 0.595, 13.715], [2.208, 1.988, 11.316], [6.745, 7.93, 11.062], [3.639, 5.639, 10.341], [4.839, 0.94, 14.919], [3.252, 3.645, 14.357], [6.573, 4.87, 8.576], [2.074, 9.091, 7.661], [9.722, 1.551, 13.981], [5.804, 0.894, 10.925], [1.206, 2.975, 15.679], [1.744, 1.351, 12.783], [7.113, 0.353, 11.724], [6.244, 4.941, 6.969], [4.938, 7.596, 7.011], [1.471, 7.997, 8.656], [6.199, 8.6, 7.283], [1.042, 6.544, 6.132], [1.518, 5.007, 5.848], [0.704, 3.779, 6.568], [10.182, 8.973, 18.272], [3.288, 2.019, 16.776], [6.722, 6.258, 20.695], [10.222, 3.735, 20.506], [6.661, 3.606, 18.393], [8.471, 5.142, 20.988], [8.467, 9.021, 22.441], [6.686, 10.085, 16.776], [6.721, 3.733, 20.504], [10.163, 5.21, 16.993], [3.221, 6.257, 20.697], [8.559, 7.595, 18.275], [4.97, 5.143, 20.987], [1.47, -0.105, 20.973], [8.474, 6.582, 22.508], [8.404, 4.549, 18.956], [10.22, 1.014, 20.687], [2.989, 4.682, 16.778], [8.438, 10.017, 18.925], [6.392, 2.574, 16.566], [5.102, 4.897, 18.57], [4.968, 9.022, 22.445], [4.971, 6.582, 22.51], [1.547, 4.994, 18.851], [6.718, 8.986, 20.492], [4.969, 3.768, 22.456], [10.221, 6.26, 20.686], [4.969, 1.327, 22.502], [10.221, 8.988, 20.49], [6.722, 7.732, 22.078], [4.956, 6.309, 17.061], [5.056, 10.138, 18.849], [3.221, 8.983, 20.491], [8.6, 6.56, 16.592], [10.245, 3.802, 18.413], [1.295, -0.17, 18.609], [3.532, 10.008, 16.812], [1.47, 5.143, 20.986], [10.221, 7.73, 22.072], [1.472, 3.769, 22.458], [1.47, 1.326, 22.504], [3.253, 7.287, 16.778], [3.221, 7.732, 22.078], [3.22, 1.009, 20.686], [7.234, 6.672, 11.932], [3.099, 1.628, 14.835], [10.221, 2.476, 22.085], [6.72, 2.475, 22.084], [1.551, 5.699, 15.014], [0.74, 1.2, 17.039], [8.469, 3.768, 22.46], [8.587, 7.668, 14.894], [3.219, 3.733, 20.502], [10.532, 7.618, 16.511], [10.479, 9.621, 13.346], [4.969, -0.107, 20.972], [1.466, 6.581, 22.508], [6.72, 1.01, 20.689], [5.052, 0.819, 17.075], [3.201, 3.35, 18.398], [8.47, 1.326, 22.506], [3.278, 8.82, 18.313], [1.466, 7.78, 18.624], [5.006, 2.328, 18.647], [9.907, 10.191, 16.655], [1.469, 9.021, 22.444], [1.443, 6.349, 17.24], [8.47, -0.104, 20.972], [7.423, 4.771, 16.676], [4.973, 7.615, 18.601], [6.786, 8.817, 18.366], [3.22, 2.475, 22.082], [4.481, 4.584, 14.07], [8.17, 9.945, 15.017], [1.429, 0.461, 15.071], [10.63, 7.274, 13.884], [7.392, 1.023, 13.141], [1.434, 2.486, 18.536], [7.607, 3.368, 14.288], [9.604, 2.239, 17.462], [8.323, 2.174, 13.688]]}, "run_times": ["melt and quench of 2 cells with the learned potential PET-MAD, 64 runs (153 atoms): 1,815 to 4,744 s each on 4 vCPUs (AMD EPYC, Intel Xeon).", "r²SCAN relaxation, 127 runs (153 atoms): 96 to 649 s each on 16 vCPUs (AMD EPYC, Intel Xeon).", "HSE06 single point, 4 runs (153 atoms): 370 to 755 s each on 16 vCPUs (AMD EPYC, Intel Xeon)."]}